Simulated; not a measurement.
{"series": "on amorphous HfO₂ with 6.7 OH per nm²: ZrL₄ binds at O–H and loses L as HL", "what_changes": "the ligand L", "about": "These values are gathered from the members' own records, and the series may have further members that aren't given here. A pair of members is compared in the methods that have both. The methods disagree on it if two put it in opposite orders, each by more than any stated margin, and it's otherwise too close to tell if one is within that margin. Signs are counted likewise. A percentage is null where the mean size is within the margin. Agreement between methods doesn't show that they're right.", "quantities": [{"quantity": "the adsorption energy, in eV", "methods_and_checks": ["Plane-wave PAW DFT on slabs in the DFT code, with no zero-point terms. A learned potential proposed the structures, r²SCAN+rVV10 converged them, and any other method is a single point on those. This sort of step missed our check against measurements. Against 4 measured apparent activation energies, of silanes with silica's OH and of water with Al–CH₃, with zero-point terms added, r²SCAN+rVV10 was off by 0.27 eV on average (31% of their mean size), and too low in 2. On the same structures the error was 0.26 eV (30%) in HSE06-D3(BJ), 0.28 eV (33%) in rev-vdW-DF2, 0.48 eV (56%) in RPBE. Of 5 differences over 0.3 eV between those cases, r²SCAN+rVV10 had the right sign in 3, and was off by 0.45 eV (55%) on average. One reference was measured in supercritical CO₂, and one is our slope through two measured rates. No barrier of a metal precursor, or on a nitride, was checked. As a rough test of energies, one molecule's ligand exchanges in r²SCAN+rVV10 released this share of a whole cycle's measured heat, which includes the film's condensation: 72% for Al₂O₃. RPBE has no dispersion term, so can put a state that dispersion binds, as it does a large adsorbed molecule, far too high. The methods' agreement is therefore also counted without it."], "members": [{"member": "Cl", "note": "Its own record lists a doubt. It lies at whichever site of one amorphous patch its own search chose, so a difference from another member can be that of their sites.", "r²SCAN+rVV10": -2.75, "HSE06-D3(BJ)": -2.95, "rev-vdW-DF2": -2.3, "RPBE": -0.86, "ωB97M-V": -2.93}, {"member": "NMe₂", "note": "In its adsorbed state a bond of the surface's own has already changed. It lies at whichever site of one amorphous patch its own search chose, so a difference from another member can be that of their sites.", "r²SCAN+rVV10": -2.2, "HSE06-D3(BJ)": -2.2, "rev-vdW-DF2": -1.86, "RPBE": -0.1, "ωB97M-V": -2.25}], "agreement": {"margin": 0.03, "all methods but RPBE": {"on_each_member's_sign": {"agree": 2, "disagree": 0}, "on_each_pair's_order": {"agree": 1, "disagree": 0}}, "all methods": {"on_each_member's_sign": {"agree": 2, "disagree": 0}, "on_each_pair's_order": {"agree": 1, "disagree": 0}}, "HSE06-D3(BJ) against r²SCAN+rVV10": {"on_each_member's_sign": {"agree": 2, "disagree": 0}, "on_each_pair's_order": {"agree": 1, "disagree": 0}, "mean_difference": -0.1, "mean_absolute_difference_as_percent_of_the_mean_size": 4.0, "mean_absolute_difference_in_changes_between_members_as_percent_of_their_mean_size": 36.4}, "rev-vdW-DF2 against r²SCAN+rVV10": {"on_each_member's_sign": {"agree": 2, "disagree": 0}, "on_each_pair's_order": {"agree": 1, "disagree": 0}, "mean_difference": 0.395, "mean_absolute_difference_as_percent_of_the_mean_size": 16.0, "mean_absolute_difference_in_changes_between_members_as_percent_of_their_mean_size": 20.0}, "ωB97M-V against r²SCAN+rVV10": {"on_each_member's_sign": {"agree": 2, "disagree": 0}, "on_each_pair's_order": {"agree": 1, "disagree": 0}, "mean_difference": -0.115, "mean_absolute_difference_as_percent_of_the_mean_size": 4.6, "mean_absolute_difference_in_changes_between_members_as_percent_of_their_mean_size": 23.6}, "RPBE against r²SCAN+rVV10": {"on_each_member's_sign": {"agree": 2, "disagree": 0}, "on_each_pair's_order": {"agree": 1, "disagree": 0}, "mean_difference": 2.0, "mean_absolute_difference_as_percent_of_the_mean_size": 80.6, "mean_absolute_difference_in_changes_between_members_as_percent_of_their_mean_size": 38.2}}}, {"quantity": "the reaction energy, in eV", "methods_and_checks": ["Plane-wave PAW DFT on slabs in the DFT code, with no zero-point terms. A learned potential proposed the structures, r²SCAN+rVV10 converged them, and any other method is a single point on those. This sort of step missed our check against measurements. Against 4 measured apparent activation energies, of silanes with silica's OH and of water with Al–CH₃, with zero-point terms added, r²SCAN+rVV10 was off by 0.27 eV on average (31% of their mean size), and too low in 2. On the same structures the error was 0.26 eV (30%) in HSE06-D3(BJ), 0.28 eV (33%) in rev-vdW-DF2, 0.48 eV (56%) in RPBE. Of 5 differences over 0.3 eV between those cases, r²SCAN+rVV10 had the right sign in 3, and was off by 0.45 eV (55%) on average. One reference was measured in supercritical CO₂, and one is our slope through two measured rates. No barrier of a metal precursor, or on a nitride, was checked. As a rough test of energies, one molecule's ligand exchanges in r²SCAN+rVV10 released this share of a whole cycle's measured heat, which includes the film's condensation: 72% for Al₂O₃. RPBE has no dispersion term, so can put a state that dispersion binds, as it does a large adsorbed molecule, far too high. The methods' agreement is therefore also counted without it."], "members": [{"member": "Cl", "note": "Its own record lists a doubt. It lies at whichever site of one amorphous patch its own search chose, so a difference from another member can be that of their sites.", "r²SCAN+rVV10": -1.5, "HSE06-D3(BJ)": -1.69, "rev-vdW-DF2": -1.22, "RPBE": -0.31, "ωB97M-V": -1.67}, {"member": "NMe₂", "note": "In RPBE another of its products lies lower. It lies at whichever site of one amorphous patch its own search chose, so a difference from another member can be that of their sites.", "r²SCAN+rVV10": -2.35, "HSE06-D3(BJ)": -2.54, "rev-vdW-DF2": -2.0, "RPBE": -0.26, "ωB97M-V": -2.5}], "agreement": {"margin": 0.03, "all methods but RPBE": {"on_each_member's_sign": {"agree": 2, "disagree": 0}, "on_each_pair's_order": {"agree": 1, "disagree": 0}}, "all methods": {"on_each_member's_sign": {"agree": 2, "disagree": 0}, "on_each_pair's_order": {"agree": 0, "disagree": 1}}, "HSE06-D3(BJ) against r²SCAN+rVV10": {"on_each_member's_sign": {"agree": 2, "disagree": 0}, "on_each_pair's_order": {"agree": 1, "disagree": 0}, "mean_difference": -0.19, "mean_absolute_difference_as_percent_of_the_mean_size": 9.9, "mean_absolute_difference_in_changes_between_members_as_percent_of_their_mean_size": 0.0}, "rev-vdW-DF2 against r²SCAN+rVV10": {"on_each_member's_sign": {"agree": 2, "disagree": 0}, "on_each_pair's_order": {"agree": 1, "disagree": 0}, "mean_difference": 0.315, "mean_absolute_difference_as_percent_of_the_mean_size": 16.4, "mean_absolute_difference_in_changes_between_members_as_percent_of_their_mean_size": 8.2}, "ωB97M-V against r²SCAN+rVV10": {"on_each_member's_sign": {"agree": 2, "disagree": 0}, "on_each_pair's_order": {"agree": 1, "disagree": 0}, "mean_difference": -0.16, "mean_absolute_difference_as_percent_of_the_mean_size": 8.3, "mean_absolute_difference_in_changes_between_members_as_percent_of_their_mean_size": 2.4}, "RPBE against r²SCAN+rVV10": {"on_each_member's_sign": {"agree": 2, "disagree": 0}, "on_each_pair's_order": {"agree": 0, "disagree": 1}, "mean_difference": 1.64, "mean_absolute_difference_as_percent_of_the_mean_size": 85.2, "mean_absolute_difference_in_changes_between_members_as_percent_of_their_mean_size": 105.9}}}]}